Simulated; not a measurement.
{"formula": "HfNb(PO4)3", "space_group": "R3c", "property": "Seebeck coefficient against doping and temperature", "of": {"carriers": "electrons"}, "method": {"name": "Boltzmann equation at a constant relaxation time, on r²SCAN's bands with spin–orbit coupling", "program": "The DFT code and BoltzTraP2 26.3.1", "known_error": "In our only tests with gaps over 1 eV in r²SCAN, on three oxides and TiCoSb, whose gaps reach 2.2 eV, it fell short of all 14 measured coefficients, typically by a third."}, "notes": ["BoltzTraP2 interpolated the bands from 33 k-points that symmetry leaves distinct, and misses further points near the edges by about 2 meV.", "Each mass is that of one parabolic band with as many electrons and the same conductivity or Seebeck coefficient.", "The values without an axis are for grains of all orientations side by side.", "While one sign of carrier conducts, the coefficient depends on how the relaxation time changes with energy, and not on its length. The second set of values has scattering in proportion to the density of states, which in doped crystals missed measurements by more, nearly always falling short, and sometimes had the wrong sign.", "The highest power factor is sought among the dopings of 10¹⁷ to 10²¹ per cm³ that give the coefficient the carriers' own sign, and leave the Fermi level within 0.5 eV of the gap.", "Doping only moves the Fermi level in the static crystal's bands, which is crude at 10²¹ per cm³. Phonon drag and polarons are left out, and whether the crystal can be so doped or so heated isn't calculated.", "The remaining notes are on the crystal's structure and ground state.", "In a wide-gap oxide of Ti, V, Nb, Ta, Mo or W, the gap in r²SCAN is typically 0 to 15% below the measured edge of absorption, by our tests."], "structure": {"cell": {"a": 8.781, "c": 22.522}, "sites": [["Hf", "6a", 0, 0, -0.0016], ["Nb", "6a", 0, 0, 0.2155], ["P", "18b", 0.0564, 0.3813, 0.2745], ["O", "18b", 0.0231, 0.1967, 0.5534], ["O", "18b", 0.0439, 0.2003, 0.2647], ["O", "18b", 0.1453, 0.4602, 0.6179], ["O", "18b", 0.1739, 0.4665, 0.3295]], "relaxed_in": "r²SCAN", "starting_structure": "a calculated one from the Materials Project"}, "values": {"net_doping_per_cm3": [1e+18, 1e+19, 1e+20, 1e+21], "seebeck_coefficient_microvolt_per_K": {"300 K": [-721, -522, -324, -120], "600 K": [-757, -559, -360, -156], "900 K": [-782, -583, -384, -182]}, "seebeck_coefficient_with_scattering_by_density_of_states_microvolt_per_K": {"300 K": [-699, -500, -303, -107], "600 K": [-747, -548, -350, -147], "900 K": [-774, -576, -377, -176]}, "seebeck_coefficient_by_axis_microvolt_per_K": {"a": {"300 K": [-720, -521, -322, -119], "600 K": [-756, -558, -359, -155], "900 K": [-781, -583, -384, -182]}, "c": {"300 K": [-723, -525, -326, -123], "600 K": [-759, -560, -361, -157], "900 K": [-783, -584, -386, -183]}}, "conductivity_over_relaxation_time_1e18_per_ohm_m_s": {"300 K": [0.007, 0.07, 0.69, 5.9], "600 K": [0.0042, 0.042, 0.41, 3.5], "900 K": [0.0027, 0.027, 0.26, 2.3]}, "conductivity_over_relaxation_time_by_axis_1e18_per_ohm_m_s": {"a": {"300 K": [0.0069, 0.069, 0.68, 5.7], "600 K": [0.004, 0.04, 0.4, 3.4], "900 K": [0.0026, 0.026, 0.25, 2.2]}, "c": {"300 K": [0.0074, 0.074, 0.73, 6.3], "600 K": [0.0045, 0.044, 0.44, 3.8], "900 K": [0.0029, 0.029, 0.28, 2.5]}}, "fermi_level_above_the_conduction_band_bottom_eV": {"300 K": [-0.17, -0.11, -0.05, 0.02], "600 K": [-0.38, -0.27, -0.15, -0.02], "900 K": [-0.62, -0.44, -0.26, -0.07]}, "conductivity_mass_in_electron_masses": {"300 K": [4.0, 4.0, 4.1, 4.8], "600 K": [6.8, 6.8, 6.9, 8.0], "900 K": [11, 11, 11, 12]}, "seebeck_mass_in_electron_masses": {"300 K": [5.8, 5.8, 5.7, 4.5], "600 K": [3.9, 3.8, 3.8, 3.2], "900 K": [3.1, 3.1, 3.1, 2.7]}, "highest_power_factor_over_relaxation_time_1e10_W_per_m_K2_s": {"300 K": 11, "600 K": 9.3, "900 K": 7.8}, "doping_at_that_power_factor_per_cm3": {"300 K": 5e+20, "600 K": 6e+20, "900 K": 8e+20}, "seebeck_coefficient_at_that_power_factor_microvolt_per_K": {"300 K": -190, "600 K": -201, "900 K": -203}, "gap_of_these_bands_eV": 3.57}, "ground_state": {"method": "r²SCAN", "program": "dft", "energy_above_hull_meV_per_atom": 0, "magnetic_order": "none"}, "notes_on_the_results": {"notes": ["The bands have a gap of 3.57 eV, against a gap of 3.59 eV without spin–orbit coupling.", "Within 0.3 eV of their bottom, the conduction bands have minima at the zone-boundary point k = (0, 0.5, 1) (one valley, in one spin–orbit branch), at the zone-boundary point k = (0, 0.5, 1) (3 valleys, in one spin–orbit branch), at Γ (one valley, shared by 3 bands of one spin, 0.01 eV higher), at Γ (one valley, 0.12 eV higher) and further off at other points. Here k is in the reciprocal axes of the conventional cell. Valleys with a barrier of under 15 meV between them count as one. Where the coupling parts the spins, a valley that is named for a point may lie beside it."]}, "run_times": {"this_property": ["r²SCAN+SOC single point with band energies, 2 runs (34 atoms, 25 k-points): 30 s (bands at 16 k-points) and 86 s (bands at 37 k-points) on 16 vCPUs.", "BoltzTraP2, band interpolation and Boltzmann transport (34 atoms, 44 bands, 33 irreducible k-points): 12 s on 4 vCPUs (Intel Xeon).", "BoltzTraP2, band interpolation and search for valleys (34 atoms, 44 bands, 33 irreducible k-points): 4 s on 4 vCPUs (Intel Xeon).", "Together these used 32 vCPU-minutes."]}}